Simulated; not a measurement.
{"formula": "Zr5Ru4Pt", "space_group": "P4/mmm", "property": "relaxed structure and formation energy", "method": {"name": "r²SCAN", "program": "dft", "known_error": "On alloys and other crystals with few anions or none in our tests, it missed measured formation enthalpies by 0.05 eV per atom and volumes by 1.5% on average. Its competing phases and elements may have used any of our builds. Put on one zero, their energies agreed within 0.13 meV per atom in nine of ten, but about one magnetic run in fifty ended in another state."}, "notes": ["A learned potential took the relaxation's first steps, and DFT finished it. No distortion of lower symmetry was looked for, except any that an order of spins or orbitals brings, so the crystal may be unstable against one.", "The values with spin–orbit coupling rest on a further run, with no atom moved. All the others leave it out.", "The hull is built from a list of measured and predicted phases of these elements, in the same method. Most of those were relaxed by a learned potential and then loosely by DFT, which in a few left the potential's cell as it was.", "In our tests the cohesive energies of 22 transition metals missed by 0.4 eV per atom on average, and a compound carries its elements' errors in proportion.", "The states at the Fermi level are averaged over about 0.1 eV.", "A label such as Zr1 counts that element's sites, in the structure's order.", "The formation energy is relative to ω-Zr (lower in r²SCAN than its usual form), hcp Ru and fcc Pt.", "Our list of phases has no other structure of this formula, so none was compared."], "structure": {"cell": {"a": 3.26, "c": 16.548}, "sites": [["Zr", "1a", 0, 0, 0], ["Zr", "2g", 0, 0, 0.1974], ["Zr", "2g", 0, 0, 0.3953], ["Ru", "2h", 0.5, 0.5, 0.0987], ["Ru", "2h", 0.5, 0.5, 0.2962], ["Pt", "1d", 0.5, 0.5, 0.5]], "relaxed_in": "r²SCAN", "before_relaxation": {"source": "a calculated one from the Alexandria database", "space_group": "P4/mmm", "cell": {"a": 3.246, "c": 16.956}, "sites": [["Zr", "1a", 0, 0, 0], ["Zr", "2g", 0, 0, 0.1959], ["Zr", "2g", 0, 0, 0.3928], ["Ru", "2h", 0.5, 0.5, 0.0977], ["Ru", "2h", 0.5, 0.5, 0.2937], ["Pt", "1d", 0.5, 0.5, 0.5]]}}, "values": {"formation_energy_eV_per_atom": -0.752, "energy_above_hull_meV_per_atom": 65, "cohesive_energy_eV_per_atom": 6.68, "band_gap_eV": 0.0, "states_at_fermi_level_per_eV_per_atom": 0.61, "unenhanced_sommerfeld_coefficient_mJ_per_K2_per_mol_of_atoms": 1.45, "density_g_per_cm3": 9.97, "volume_Å3_per_atom": 17.58, "magnetic_order": "none", "formation_energy_with_spin_orbit_eV_per_atom": -0.749, "band_gap_with_spin_orbit_eV": 0.0, "states_at_fermi_level_with_spin_orbit_per_eV_per_atom": 0.61, "dimensions_of_bonding": 3, "is_polar": false, "nearest_neighbours_Å": {"Zr–Ru": 2.82, "Zr–Pt": 2.88}, "neighbours": {"Zr1": "8 Ru at 2.82 Å and 6 Zr (4 at 3.26 and 2 at 3.27 Å)", "Zr2": "8 Ru (4 at 2.82 and 4 at 2.83 Å) and 6 Zr (4 at 3.26 and 2 at 3.27 Å)", "Zr3": "4 Ru at 2.83 Å, 4 Pt at 2.88 Å and 6 Zr (4 at 3.26, 1 at 3.27 and 1 at 3.47 Å)", "Ru1": "8 Zr at 2.82 Å and 6 Ru (4 at 3.26 and 2 at 3.27 Å)", "Ru2": "8 Zr at 2.83 Å and 5 Ru (4 at 3.26 and 1 at 3.27 Å)", "Pt": "8 Zr at 2.88 Å and 4 Pt at 3.26 Å"}, "shortest_distances_of_other_pairs_Å": {"Ru–Pt": 3.37}, "lowest_mixture_of_other_formulas": [{"formula": "ZrRu", "space_group": "Pm-3m", "share_of_atoms": 0.8, "formation_energy_eV_per_atom": -0.72, "structure_is_from": "the Materials Project"}, {"formula": "ZrPt", "space_group": "Cmcm", "share_of_atoms": 0.2, "formation_energy_eV_per_atom": -1.207, "structure_is_from": "the Materials Project"}], "energy_above_that_mixture_meV_per_atom": 65}, "notes_on_the_results": {"notes": ["No lower state came from starting with parallel or opposed spins. The first, coarse run had moments, which died in the relaxation."]}, "run_times": {"relaxation_and_ground_state": ["The learned potential PET-MAD, first guess at the structure, which DFT may not use (10 atoms): 21 s on 4 vCPUs (Intel Xeon).", "r²SCAN single point, 6 runs (10 atoms): from 10 s (256 k-points, light settings) to 18 s (256 k-points, spin-polarised, light settings) on 4 vCPUs, summing to 93 s.", "r²SCAN single point, 4 runs (20 atoms, 128 k-points, spin-polarised, light settings): 13 to 43 s each on 16 vCPUs (AMD EPYC), summing to 87 s.", "r²SCAN relaxation, 3 runs (10 atoms): from 13 s to 19 s (both of those: 256 k-points, spin-polarised, 8 steps) on 16 vCPUs (AMD EPYC), summing to 48 s.", "r²SCAN single point with band energies (10 atoms, 288 k-points, bands at 141 k-points): 12 s on 16 vCPUs (AMD EPYC).", "r²SCAN single point with density of states (10 atoms, 98 k-points, 784-point k-mesh for the density of states): 14 s on 4 vCPUs (AMD EPYC).", "r²SCAN+SOC single point with density of states (10 atoms, 98 k-points, 784-point k-mesh for the density of states): 49 s on 16 vCPUs (AMD EPYC).", "Together these used 61 vCPU-minutes."]}}